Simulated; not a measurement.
{"formula": "Ba2YCu3O7", "space_group": "Pmmm", "property": "sound speeds, the Debye temperature, and rough estimates of the thermal conductivity", "method": {"name": "Christoffel's equation for sound, starting from the crystal as relaxed in vdW-DF2", "program": "VASP 6.6.1", "run_in": "vdW-DF2", "by_quantity": ["Debye temperature, longitudinal speed of sound, transverse speed of sound: vdW-DF2, from the elastic constants"], "in_general": "The elastic constants, from strained cells in the ground state's own method, give the speeds and the Debye temperature. Cahill's model gives the conductivity of a glass, and Slack's formula a rough one for the crystal, with no scattering calculated and the anharmonicity guessed from Poisson's ratio. In our test on 51 measured crystals, with r²SCAN's elastic constants, Slack's was typically off by a factor of 2.6, either way. The ground state's own program gives the stresses. Our own scripts fit the elastic constants to them, and apply the published formulas."}, "values": {"longitudinal_sound_speed_of_a_polycrystal_in_km/s": 5.24, "shear_sound_speed_of_a_polycrystal_in_km/s": 2.86, "Debye_mean_of_the_sound_speeds_in_km/s": 3.15, "highest_sound_speed_in_any_direction_in_km/s": 6.17, "lowest_sound_speed_in_any_direction_in_km/s": 2.44, "acoustic_impedance_of_a_polycrystal_in_MRayl": 30.6, "Debye_temperature_from_the_elastic_constants_in_K": 385, "least_lattice_thermal_conductivity_at_300_K_by_Cahill's_model_in_W/(m_K)": 0.91, "lattice_thermal_conductivity_at_300_K_by_Slack's_formula_in_W/(m_K)": null}, "structure": {"cell": {"a": 3.888, "b": 4.018, "c": 12.108}, "sites": [["Ba", "2q", 0, 0, 0.3194], ["Y", "1a", 0, 0, 0], ["Cu", "1h", 0.5, 0.5, 0.5], ["Cu", "2t", 0.5, 0.5, 0.1458], ["O", "1d", 0.5, 0, 0.5], ["O", "2r", 0, 0.5, 0.1174], ["O", "2s", 0.5, 0, 0.1206], ["O", "2t", 0.5, 0.5, 0.3418]], "relaxed_in": "vdW-DF2", "starting_structure": "a measured one from the Crystallography Open Database"}, "notes_on_the_results": {"notes": ["Sound, from the elastic constants by VASP's vdW-DF2: in a polycrystal 5.24 km/s lengthwise and 2.86 in shear, from a bulk modulus of 96.5 GPa, a shear modulus of 48.0 GPa and a density of 5.85 g/cm³. Its acoustic impedance is 30.6 MRayl.", "The three waves' speeds in km/s are 5.66, 3.57 and 2.44 along a; 5.75, 3.57 and 2.72 along b; 4.52, 2.72 and 2.44 along c. Over all directions they range from 2.44 to 6.17.", "Debye temperature: 385 K, from a mean speed of 3.15 km/s, which is over the single crystal's directions and weights the slowest waves most.", "Cahill's model gives 0.91 W/(m K) at 300 K for the conductivity that its lattice would have as a glass, which is roughly the least that it could have.", "In vdW-DF2 it is a metal, whose electrons carry and scatter heat, so Slack's estimate is left out."]}, "run_times": {"this_calculation": ["The learned potential PET-OMat, finite-difference Hessian to precondition DFT's relaxation, 6 runs (13 atoms): 10 to 11 s each on 4 vCPUs (AMD EPYC), summing to 65 s.", "VASP, vdW-DF2 relaxation in a fixed cell for the elastic constants, 6 runs (13 atoms, 1,050 k-points): from 25 min (3 steps) to 1.8 h (4 steps) on 16 vCPUs (AMD EPYC), summing to 6.9 h.", "Together these used 111 vCPU-hours."]}}